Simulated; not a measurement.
{"formula": "Zn2P2S6", "space_group": "C2/m", "property": "an insulator's quasiparticle gap, as photoemission measures it", "method": {"name": "G₀W₀, starting from the crystal as relaxed in r²SCAN+rVV10", "program": "dft", "settings": {"start": "HSE06"}, "as_run": ["G₀W₀ from HSE06, by the DFT code, on the structure that r²SCAN+rVV10 relaxed in the DFT code, with the screening's full dependence on frequency and without spin–orbit coupling or phonons."], "by_quantity": ["band gap, least direct gap: G₀W₀ from HSE06"], "in_general": "One step of many-body perturbation theory corrects a starting functional's band edges for screened exchange and correlation. Excitons, phonons and spin–orbit coupling, which usually lower absorption edges, are left out. Started from r²SCAN it averaged 0.1 eV above 24 simple solids' measured gaps, and started from HSE06 0.3, scattering by 0.2. From r²SCAN, shallow filled d levels left gaps too narrow, by 1.4 eV in CuCl and 0.5 in ZnO, probably partly because our basis is incomplete. The DFT code calculates the quasiparticle levels. Our own scripts extrapolate them in plane waves and k-points, interpolate the corrections onto the crystal's denser bands, and for heavy atoms may estimate spin–orbit coupling from its effect in r²SCAN."}, "notes": ["G₀W₀ from HSE06, by the DFT code, on the structure that r²SCAN+rVV10 relaxed in the DFT code, with the screening's full dependence on frequency and without spin–orbit coupling or phonons."], "structure": {"cell": {"a": 5.946, "b": 10.297, "c": 6.758, "beta": 106.93}, "sites": [["Zn", "4g", 0, 0.1674, 0], ["P", "4i", 0.4434, 0, 0.8303], ["S", "4i", 0.2505, 0, 0.2462], ["S", "8j", 0.2474, 0.3345, 0.2474]], "relaxed_in": "r²SCAN+rVV10", "starting_structure": "a calculated one from the Materials Project"}, "values": {"band_gap_by_G₀W₀_from_HSE06_in_eV": 3.74, "least_direct_gap_by_G₀W₀_from_HSE06_in_eV": 4.13, "excess_of_the_least_direct_gap_over_the_band_gap_by_G₀W₀_from_HSE06_in_eV": 0.39}, "notes_on_the_results": {"notes": ["Band gap by G₀W₀: 3.74 eV, indirect, from a point near k = (0.33, 1, −0.4) to Γ. The least direct gap is 4.13 eV, at a point near k = (0.27, 1, −0.32). Here k is in the reciprocal axes of the conventional cell.", "In HSE06, G₀W₀'s two edge states lie 3.18 eV apart. With bare exact exchange in place of HSE06's exchange and correlation they would lie 9.8 eV apart, so screening takes back 6.0 eV. The quasiparticles' weights Z are 0.79 at the top and 0.81 at the bottom.", "Convergence: 27 k-points, with the screening and the empty bands cut off at 100 eV, give an unconverged 3.73 eV. Extrapolating the mesh, from 18 and 27 points, changes that by 0.00 eV. Extrapolating the basis, by runs with harder PAW files and cutoffs of up to 260 eV on a coarser mesh, from r²SCAN, and by a remainder that is fitted to higher cutoffs in small cells, changes it by +0.02 eV. The numerical error is about ±0.06 eV, mostly from the basis.", "Spin–orbit coupling changes r²SCAN's gap by under 0.02 eV."], "on_the_method": {"caveats": ["The numerical error is about ±0.06 eV, mostly from the basis."], "uncertainty_of_the_calculation": {"band gap": "0.06 eV"}}}, "run_times": {"this_calculation": ["G₀W₀@HSE06 quasiparticle energies with their ground state (10 atoms, 18 k-points, 484 bands, 100 eV screening cutoff): 36 s on 4 vCPUs (AMD EPYC).", "G₀W₀@HSE06 quasiparticle energies with their ground state (10 atoms, 3×3×3 k-mesh, 484 bands, 100 eV screening cutoff): 18 s on 16 vCPUs (AMD EPYC).", "G₀W₀@r²SCAN quasiparticle energies with their ground state, 3 runs (10 atoms, 4 k-points): from 6 s (484 bands, 100 eV screening cutoff) to 31 s (995 bands, 165 eV screening cutoff) on 4 vCPUs (AMD EPYC), summing to 46 s.", "G₀W₀@r²SCAN quasiparticle energies with their ground state (10 atoms, 4 k-points, 1,927 bands, 260 eV screening cutoff): 21 s on 16 vCPUs (AMD EPYC).", "r²SCAN+rVV10 single point with band energies (10 atoms, 48 k-points, bands at 12 k-points): 6 s on 4 vCPUs (AMD EPYC).", "r²SCAN single point, 2 runs (10 atoms): 4 s (48 k-points) and 12 s (192 k-points) on 4 vCPUs.", "r²SCAN single point with band energies, 4 runs (10 atoms, 48 k-points): from 6 s (bands at 3 k-points) to 14 s (bands at 119 k-points) on 4 vCPUs, summing to 43 s.", "r²SCAN+SOC single point with band energies (10 atoms, 48 k-points, with a search for the band edges over many further k-points): 8 s on 16 vCPUs (AMD EPYC).", "Together these used 22 vCPU-minutes."]}}